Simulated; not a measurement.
{"formula": "V2Co4Ni3", "space_group": "C2/m", "property": "plasma frequency and Fermi velocity", "method": {"name": "r²SCAN", "program": "The DFT code and BoltzTraP2 26.3.1", "known_error": "In our tests on 28 metals, its plasma frequencies missed the measured ones by 13% in the median and were mostly too high, most of all in the magnets Fe and FeSn, at 1.7 and 2.6 times the measured."}, "notes": ["BoltzTraP2 interpolated the bands from 4450 irreducible k-points. The sums over the Fermi surface are at 300 K, without spin–orbit coupling. The plasma frequency is Drude's, unscreened. All electrons are taken to have one mean free path λ, which isn't calculated. Correlations that make electrons heavier are left out.", "These are the figures of the magnetic order that is given, and can change much with that order.", "The remaining notes are on the crystal's structure and ground state.", "r²SCAN puts the magnetic metals Cr, Fe and Co too low in energy beside many of their compounds, so one that has been made can seem unstable, most of all where that element is among its competing phases.", "r²SCAN can give a metal moments that are too large, or that the real one lacks, and can choose the wrong order."], "structure": {"cell": {"a": 7.867, "b": 3.541, "c": 7.502, "beta": 108.11}, "sites": [["V", "4i", 0.3348, 0, 0.7763], ["Co", "4i", 0.0029, 0, 0.6642], ["Co", "4i", 0.3299, 0, 0.1058], ["Ni", "2a", 0, 0, 0], ["Ni", "4i", 0.3323, 0, 0.4436]], "relaxed_in": "r²SCAN", "starting_structure": "a calculated one from the Alexandria database"}, "values": {"plasma_frequency_eV": 3.32, "rms_fermi_velocity_1e5_m_per_s": 2.19, "resistivity_times_mean_free_path_1e-16_ohm_m2": 10.9, "lowest_plasma_frequency_eV": 2.79, "highest_plasma_frequency_eV": 3.79, "resistivity_times_mean_free_path_along_best_axis_1e-16_ohm_m2": 8.54, "resistivity_times_mean_free_path_along_worst_axis_1e-16_ohm_m2": 15.2, "spin_polarisation_of_current_percent": -6}, "ground_state": {"method": "r²SCAN", "program": "dft", "energy_above_hull_meV_per_atom": 81, "magnetic_order": "ferrimagnetic"}, "notes_on_the_results": {"notes": ["The plasma frequency is 3.79 eV along b, 3.30 at 16° from a and 2.79 at 16° from the normal to the ab plane, with a root mean square of 3.32.", "The resistivity times λ is 8.54 × 10⁻¹⁶ Ω m² along b, 11.0 at 14° from a and 15.2 at 14° from the normal to the ab plane, with a harmonic mean of 10.9.", "The mean plasma frequency is 2.27 eV for the majority spin and 2.42 eV for the minority spin, which add in squares. In these sums the two spins have 0.24 and 0.73 states per eV and atom, with root-mean-square velocities of 2.99 and 1.84 × 10⁵ m/s. With one relaxation time, the current's spin polarisation is 6%, in favour of the minority spin."]}, "run_times": {"this_property": ["r²SCAN single point with band energies, 20 runs (9 atoms, 1,152 k-points, spin-polarised): from 37 s to 80 s (both of those: bands at 445 k-points) on 16 vCPUs (Intel Xeon), summing to 19 min.", "BoltzTraP2, band interpolation and Boltzmann transport, 3 runs (9 atoms, 17 bands): from 9 s (209 irreducible k-points) to 16 s (1,566 irreducible k-points) on 4 vCPUs (AMD EPYC), summing to 36 s.", "BoltzTraP2, band interpolation and Boltzmann transport (9 atoms, 17 bands, 4,450 irreducible k-points): 60 s on 32 vCPUs (AMD EPYC).", "Together these used 5.5 vCPU-hours."]}}